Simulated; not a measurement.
{"formula": "YAu4In3", "space_group": "R-3m", "property": "Bader charges", "method": {"name": "r²SCAN, with Bader's analysis of the density", "program": "our DFT code", "known_error": "In our tests on over 100 crystals, our DFT code's and VASP's mean charges of an element differed by 0.01 e in the median, and by about 0.3 e at most, in perchlorates, where our DFT code's match a calculation with all the electrons."}, "notes": ["Sites are numbered by element in the order of the structure's list, and are given only where an element's atoms differ by 0.05 e or more.", "A Bader charge is not an oxidation state: in a salt it's usually smaller, and in an alloy it also counts how the atoms share the space.", "Our own script averages the atoms' charges, and gives any maximum of the density on a bond between two like atoms of a non-metal or metalloid to those atoms.", "Electrons between the atoms, as in an electride, count as an atom's unless the density has a maximum there.", "The values leave out spin–orbit coupling."], "values": {"mean_charges_e": {"Y": 1.81, "Au": -0.93, "In": 0.64}, "charges_of_unlike_sites_e": {"Au1": -0.76, "Au2": -1.11, "In1": 0.69, "In2": 0.61}, "mean_basin_volumes_Å3": {"Y": 15.2, "Au": 24.7, "In": 18.3}}, "structure": {"cell": {"a": 4.646, "c": 27.131}, "sites": [["Y", "3a", 0, 0, 0], ["Au", "6c", 0, 0, 0.1225], ["Au", "6c", 0, 0, 0.386], ["In", "3b", 0, 0, 0.5], ["In", "6c", 0, 0, 0.2516]], "relaxed_in": "r²SCAN", "starting_structure": "a calculated one from the Alexandria database"}, "ground_state": {"method": "r²SCAN", "program": "our DFT code", "energy_above_hull_meV_per_atom": 91, "magnetic_order": "none"}, "run_times": {"this_property": ["Our DFT code, r²SCAN single point with Bader charges (8 atoms, 578 k-points): 37 s on 4 vCPUs (Intel Xeon)."]}}